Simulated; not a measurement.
{"formula": "TaMo2O8", "space_group": "Cm", "property": "Bader charges", "method": {"name": "r²SCAN+U (U = 2.7 eV on Mo), with Bader's analysis of the density", "program": "our DFT code", "known_error": "In our tests on over 100 crystals, our DFT code's and VASP's mean charges of an element differed by 0.01 e in the median, and by about 0.3 e at most, in perchlorates, where our DFT code's match a calculation with all the electrons."}, "notes": ["Sites are numbered by element in the order of the structure's list, and are given only where an element's atoms differ by 0.05 e or more.", "A Bader charge is not an oxidation state: in a salt it's usually smaller, and in an alloy it also counts how the atoms share the space.", "Our own script averages the atoms' charges, and gives any maximum of the density on a bond between two like atoms of a non-metal or metalloid to those atoms.", "The values leave out spin–orbit coupling.", "The remaining notes are on the crystal's structure and ground state.", "The gap in r²SCAN+U may be too narrow, but a U on Mo or W can also open a gap in a crystal that is really a metal.", "r²SCAN+U can choose the wrong magnetic order, or give one to a crystal that really has none.", "A U can give moments to a compound with one d electron that really has none, as it does the metal SrVO₃, and VO₂, whose ions really pair."], "values": {"mean_charges_e": {"Ta": 3.05, "Mo": 2.73, "O": -1.06}, "charges_of_unlike_sites_e": {"Mo1": 2.83, "Mo2": 2.64, "O1": -1.06, "O2": -1.02, "O3": -0.88, "O4": -1.13, "O5": -1.14, "O6": -1.07}, "mean_basin_volumes_Å3": {"Ta": 9.4, "Mo": 11.1, "O": 17.3}}, "structure": {"cell": {"a": 9.422, "b": 5.897, "c": 6.394, "beta": 96.23}, "sites": [["Ta", "2a", 0, 0, 0], ["Mo", "2a", 0.3616, 0, 0.3067], ["Mo", "2a", 0.6281, 0, 0.7107], ["O", "2a", 0.175, 0, 0.2405], ["O", "2a", 0.4055, 0, 0.5824], ["O", "2a", 0.6747, 0, 0.4629], ["O", "2a", 0.8196, 0, 0.8571], ["O", "4b", 0.0837, 0.2287, 0.8494], ["O", "4b", 0.4308, 0.2475, 0.1986]], "relaxed_in": "r²SCAN+U (U = 2.7 eV on Mo)", "starting_structure": "a calculated one from the Alexandria database"}, "ground_state": {"method": "r²SCAN+U", "program": "our DFT code", "energy_above_hull_meV_per_atom": 44, "magnetic_order": "antiferromagnetic"}, "notes_on_the_results": {"notes": ["The basins leave out 4% of the cell, where the density is under 0.001 electrons per bohr³."]}, "run_times": {"this_property": ["Our DFT code, r²SCAN+U single point with Bader charges (22 atoms, 120 k-points, spin-polarised): 44 s on 16 vCPUs (AMD EPYC)."]}}